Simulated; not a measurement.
{"formula": "CuGaTe2", "space_group": "I-42d", "property": "surface energy and band edges", "of": {"face": "(1 0 1)", "terminations": ["Cu, with Te at 0.67 Å beneath it as cut", "Te, with Ga at 0.73 Å beneath it as cut"]}, "method": {"name": "r²SCAN+rVV10 on a slab, with HSE06 for the band edges that are marked so", "program": "dft", "known_error": "In our tests on ten faces, ionisation energies were on average 0.4 eV off in HSE06 and 0.8 in r²SCAN, and up to 1.1 and 1.7 too low (MgO), and seven faces' affinities 0.3 and 0.4 eV off on average, and up to 0.9 and 1.2; the surface energy is untested."}, "notes": ["The cut breaks 7.5 Cu–Te (2.55 Å) and 2.5 Ga–Te (2.64 Å) bonds per nm², for the two new faces together.", "The slab's two sides differ, so its energy and stress are their means, and any pair of numbers is in the order of the terminations.", "The slab is bare and stoichiometric. A learned potential (PET-OMat) chose its cut and starting positions, from which r²SCAN+rVV10 relaxed it, with its middle held. A reconstruction may have been missed.", "The remaining notes are on the crystal's structure and ground state.", "r²SCAN+rVV10 puts Cu's and Ag's filled d levels too high, so such a compound's gap is typically 0.6 to 1.1 eV too narrow, and can close.", "With spin–orbit coupling a gap in r²SCAN+rVV10 is usually too narrow, so it needn't be nearer the real one than the gap without."], "caution": "Some of these results are doubtful; see the notes after them.", "structure": {"cell": {"a": 6.002, "c": 11.954}, "sites": [["Cu", "4a", 0, 0, 0], ["Ga", "4b", 0, 0, 0.5], ["Te", "8d", 0.2382, 0.25, 0.125]], "relaxed_in": "r²SCAN+rVV10", "starting_structure": "a calculated one from the Materials Project", "slab": {"atoms": 32, "thickness_A": 21.5, "surface_cell": {"a": 6.0, "b": 7.33, "gamma": 114.2}}}, "values": {"mean_surface_energy_J_per_m2": 0.57, "ionisation_energy_eV": [4.74, 4.82], "electron_affinity_eV": [3.96, 4.03], "ionisation_energy_hse06_eV": [5.11, 5.16], "electron_affinity_hse06_eV": [3.72, 3.77], "mean_tensile_surface_stress_averaged_over_directions_N_per_m": 0.2, "outer_atoms_move_out_from_slab_middle_A": [{"Cu": -1.09}, {"Te": -0.04}]}, "ground_state": {"method": "r²SCAN+rVV10", "program": "dft", "energy_above_hull_meV_per_atom": 0, "magnetic_order": "none"}, "notes_on_the_results": {"notes": ["Relaxing forms new Cu–Cu bonds of 2.73 Å.", "It moves Cu atoms by up to 1.4 Å, so the values are of a face that has rearranged, and may no longer end as it was cut.", "The values leave out spin–orbit coupling, which takes the crystal's gap from 0.78 to 0.60 eV, and can move both band edges.", "The remaining notes are on the crystal's structure and ground state.", "Learned potentials relaxed some other structures of this formula and put them higher, and DFT didn't calculate them, so one may still be lower."]}, "run_times": {"this_property": ["The learned potential PET-OMat, first guess at the structure, which DFT may not use (8 atoms): 11 s on 4 vCPUs (AMD EPYC).", "The learned potential PET-OMat, screening and relaxations of candidate slabs, 3 runs (at most 128 atoms): from 46 s (1 face) to 3.3 min (13 faces) on 16 vCPUs, summing to 5.3 min.", "r²SCAN+rVV10 relaxation in a fixed cell, 6 runs (cell with vacuum): from 2.8 min (24 atoms, 16 k-points, 4 steps) to 20 min (40 atoms, 16 k-points, 5 steps) on 16 vCPUs, summing to 52 min.", "r²SCAN+rVV10 single point, 16 runs: from 29 s (16 atoms, 90 k-points) to 11 min (64 atoms, 12 k-points, cell with vacuum) on 16 vCPUs, summing to 45 min.", "r²SCAN+rVV10 single point, 4 runs: from 29 s (8 atoms, 128 k-points) to 1.7 min (24 atoms, 9 k-points, cell with vacuum) on 4 vCPUs (AMD EPYC), summing to 3.9 min.", "r²SCAN+rVV10 single point (64 atoms, 40 k-points, cell with vacuum): 27 min on 32 vCPUs (AMD EPYC).", "r²SCAN+rVV10 single point with band energies, 3 runs (cell with vacuum): from 4.7 min (32 atoms, 20 k-points, bands at 20 k-points) to 14 min (64 atoms, 15 k-points, bands at 14 k-points) on 16 vCPUs, summing to 31 min.", "r²SCAN+rVV10 single point with band energies, 2 runs (8 atoms, bands at 1 k-point): 27 s (75 k-points) and 30 s (5×5×5 k-mesh) on 4 vCPUs (AMD EPYC).", "HSE06 single point with band energies (8 atoms, 75 k-points, bands at 3 k-points): 41 s on 16 vCPUs (AMD EPYC).", "HSE06 single point, 2 runs (24 atoms, 9 k-points, cell with vacuum): 6.3 to 9.5 min each on 16 vCPUs.", "HSE06 single point (48 atoms, 6 k-points, cell with vacuum): 47 min on 32 vCPUs (Intel Xeon).", "Together these used 80 vCPU-hours.", "These runs were for 5 cuts of its faces together."]}}